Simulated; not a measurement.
{"formula": "CuAuSb", "space_group": "P4/nmm", "property": "optical response and colour of a metal", "method": {"name": "r²SCAN", "program": "dft", "known_error": "In our tests on 21 metals, its reflectance near 633 nm missed the measured one by 4 percentage points in the median, but by 19 to 28 in copper, TiN and AuAl₂, and in an earlier test by 38 in VN."}, "notes": ["The spectrum is that of independent particles, without local fields or spin–orbit coupling. The free electrons' damping isn't calculated, but taken as 0.1 eV. The transitions between bands are smeared by 0.1 eV, and their lifetimes, which would smooth peaks and dips, are left out.", "A reflectance is a flat surface's at normal incidence, and the colour is that of its mirror reflection in daylight. They and ε are means over polarisations. The film is free-standing and has that mean ε, and the sunlight is AM1.5G. The sphere is far smaller than the wavelength, and a value for a range is a mean over photon energy.", "r²SCAN puts the filled d bands of Cu and Au too high, so any transitions from them begin too low, in a true metal by some tenths of an eV.", "The lowest plasmon is taken as the first energy at which ε₁ rises through zero with an ε₂ under 2, or under 5 if that zero is sharp. The strongest peak of energy loss can lie far higher. Over 8 eV ε₁ often grazes zero, so the plasmon can be many eV wide, and another zero could have counted. Its energy hasn't been tested against measurement."], "values": {"unscreened_plasma_energy_of_free_electrons_eV": 7.18, "least_unscreened_plasma_energy_over_polarisations_eV": 6.73, "polarisation_of_plasmon_and_onset": "none, as they are those of the mean ε", "lowest_plasmon_eV": 13.79, "interband_onset_eV": null, "reflectance_percent": {"450 nm": 67, "550 nm": 69, "633 nm": 70, "650 nm": 69}, "permittivity_at_633_nm": {"ε1": -15, "ε2": 29}, "interband_ε2": {"0.5 eV": 45, "0.75 eV": 30, "1 eV": 16, "1.25 eV": 24, "1.5 eV": 30, "2 eV": 27, "3 eV": 11, "5 eV": 5.2}, "plasmonic_quality_−ε1/ε2_at_633_nm": 0.51, "colour_CIELAB": {"L*": 86, "a*": 0, "b*": 2, "C*": 2}, "sunlight_absorbed_by_an_opaque_piece_percent": 29, "daylight_through_a_10_nm_film_percent": 17, "width_of_hyperbolic_range_eV": 0.0, "absorption_of_a_small_sphere_in_water_um2_per_um3": {"400 to 700 nm": 13, "700 to 1350 nm": 4.3}, "mean_interband_ε2_from_800_to_2500_nm": 26}, "structure": {"origin_choice": 2, "cell": {"a": 4.206, "c": 6.33}, "sites": [["Cu", "2a", 0.75, 0.25, 0], ["Au", "2c", 0.25, 0.25, 0.2673], ["Sb", "2c", 0.25, 0.25, 0.7099]], "relaxed_in": "r²SCAN", "starting_structure": "a calculated one from the Alexandria database"}, "ground_state": {"method": "r²SCAN", "program": "dft", "energy_above_hull_meV_per_atom": 70, "magnetic_order": "none"}, "notes_on_the_results": {"notes": ["The free electrons' plasma energy is 7.18 eV (7.4 across c and 6.7 along c). With the transitions between bands, the lowest plasmon lies at 13.79 eV, where the mean ε₁ rises through zero and ε₂, with the free electrons' part, is 1.2.", "Up to 8 eV, the mean ε₂ of the transitions between bands has a local peak of 33 at 1.7 eV. It is already over 1 at 0.3 eV, the lowest energy that is looked at, so no onset is given. A clear window, in which it stays under 1 just above the plasmon, is looked for only where the plasmon lies under 5 eV.", "At 633 nm, depending on the polarisation, it reflects 68% across c and 73% along c, a contrast of 5 points.", "The absorption of a small sphere of it in water has no strong, clear peak between 0.5 and 5 eV, but rises to 96 μm² per μm³ by 5 eV. The sphere's plasmon needs ε₁ near −3.5 and a small ε₂.", "From 1.14 eV to 1.24 eV, ε₁ is negative for one polarisation and positive for another. But to count as hyperbolic it has to be larger in size than ε₂ in both, and no such range is 0.05 eV wide. Within that stretch it comes nearest at 1.20 eV, where ε is −18 + 18i across c and 3.4 + 37i along c."]}, "run_times": {"this_property": ["r²SCAN single point with independent-particle optics (6 atoms, 500 k-points, 90 bands, k·p interpolation between the k-points): 53 s on 4 vCPUs (AMD EPYC)."]}}